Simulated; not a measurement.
{"formula": "GaN0.933P0.067", "space_group": "P6_3mc", "property": "random alloy", "of": {"alloy": "GaN1-xPx", "x": 0.067}, "method": {"name": "r²SCAN on a special quasirandom cell of 120 atoms, at 0 K and without the entropy of mixing; the gap is HSE06's without spin–orbit coupling, self-consistent on one k-point, plus what a dense mesh adds in the end members, and with degenerate band edges averaged", "program": "The DFT code, and icet 4.0 for the arrangement", "known_error": "In our tests on 14 alloys of tetrahedral semiconductors, the gap (with spin–orbit coupling, where that was calculated) was on average 0.2 eV narrower than the measured one (mostly at low temperature)."}, "notes": ["In our tests two codes' mixing energies differed by up to 1.3 meV per atom, which here would be 0.04 eV in the interaction parameter.", "The cell holds only 4 P atoms, so it is a rough stand-in for a random alloy.", "The distances are means over each shared site's 4 nearest atoms.", "Our list of phases has no other structure of this formula, so none was compared."], "caution": "Some of these results are doubtful; see the notes after them.", "values": {"band_gap_eV": 2.37, "band_gap_with_spin_orbit_eV": 2.37, "gap_type": null, "bowing_at_this_x_eV": null, "end_members_gaps_in_this_structure_eV": {"GaN": 3.2, "GaP": 2.17}, "mixing_energy_meV_per_atom": 62.8, "interaction_parameter_eV_per_shared_site": 2.018, "formation_energy_eV_per_atom": -0.581, "density_g_per_cm3": 5.94, "volume_Å3_per_atom": 11.86, "volume_above_vegards_law_percent": 0.0, "mean_nearest_neighbour_distances_Å": {"Ga–N": 1.96, "Ga–P": 2.22}}, "structure": {"cell": {"a": 3.226, "c": 5.262}, "sites": [["Ga", "2b", "1/3", "2/3", 0], [{"N": 0.933, "P": 0.067}, "2b", "1/3", "2/3", 0.3764]], "relaxed_in": "r²SCAN", "starting_structure": "one between the relaxed GaN and GaP, both begun in the structure of GaN, which is a calculated one from the Materials Project"}, "ground_state": {"method": "r²SCAN", "program": "dft", "energy_above_hull_meV_per_atom": 63}, "notes_on_the_results": {"notes": ["The valence top has only 35% of its weight at Γ. So the gap is neither direct nor indirect, and may be that of an impurity level within GaN's gap.", "The bowing has no value, since a band edge is unlike the end members'. Taken as they stand, the gaps would give 12.27 eV.", "The structure is the supercell's average, in GaN's symmetry, and the atoms lie up to 0.37 Å from its sites. A learned potential took the relaxation's first steps, and DFT finished it.", "The formation energy is relative to α-Ga, N₂ molecules and black P (measured enthalpies start from red P or else from white P, which lies higher)."]}, "run_times": {"this_property": ["r²SCAN single point, 6 runs (4 atoms): from 4 s (600 k-points) to 16 s (245 k-points, spin-polarised) on 4 vCPUs, summing to 51 s.", "r²SCAN relaxation, 2 runs (4 atoms, 4 steps): 7 s (144 k-points) and 16 s (245 k-points) on 4 vCPUs.", "r²SCAN relaxation (120 atoms, 2×2×2 k-mesh, 4 steps): 11 min on 16 vCPUs (AMD EPYC).", "r²SCAN single point with band energies, 7 runs (4 atoms): from 2 s (144 k-points, bands at 18 k-points) to 13 s (245 k-points, bands at 125 k-points) on 4 vCPUs, summing to 33 s.", "r²SCAN single point with band energies (120 atoms, 1 k-point, bands at 1 k-point): 44 s on 16 vCPUs (Intel Xeon).", "The learned potential PET-MAD, first guess at the structure, which DFT may not use (4 atoms): 9 s on 4 vCPUs (Intel Xeon).", "The learned potential PET-MAD, relaxations of the shaken end members, with the choice of their supercell (120 atoms): 43 s on 4 vCPUs (Intel Xeon).", "HSE06 single point with band energies, 4 runs (4 atoms, bands at 3 k-points): from 19 s to 33 s (both of those: 30 k-points) on 16 vCPUs, summing to 94 s.", "icet and the learned potential PET-MAD, search for a special quasirandom structure, and its relaxation to start DFT from (120 atoms): 33 s on 4 vCPUs (Intel Xeon).", "r²SCAN+SOC single point with band energies, 2 runs (4 atoms, 30 k-points, bands at 3 k-points): 9 to 12 s each on 4 vCPUs (AMD EPYC).", "HSE06 single point with unfolded bands (120 atoms, 1 k-point, bands at 1 k-point): 23 min on 16 vCPUs (AMD EPYC).", "Together these used 9.9 vCPU-hours.", "Its runs, timed or not, include those on its pure end members."]}}